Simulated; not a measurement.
{"what": "the C 1s XPS line at a defect", "defect": "a vacancy of Si", "passivant": "3 H", "place": "3.2 Å into the 4H-SiC from interface 1, the Si face, (0001), of 4H-SiC under SiO₂", "stack": "SiO₂ on the polar faces of 4H-SiC", "series": ["XPS lines: H at one Si vacancy (at Si146, a vacancy of Si) in a stack of SiO₂ on the polar faces of 4H-SiC, by the number of passivating atoms"], "model": "The clean cell has 282 atoms and is 11.1 × 11.1 Å in the plane. It repeats 15 Å of 4H-SiC and 11 Å of amorphous SiO₂, with no vacuum. In the plane the 4H-SiC has r²SCAN's lattice constant (a = 3.078 Å). The film is one small, fully bonded network of about 2.2 g/cm³, which stands in for the glass. Interface 1 has 11 Si–O bonds to the film, with one C adatom on three Si. Interface 2 has eight C–Si and three C–O bonds to the film. The cell is one of 48 networks that were annealed by switching bonds under a model of springs, with eight H atoms on chosen sorts of site. The learned potential PET-MAD relaxed the lowest, and r²SCAN chose among eight for a low energy, a clean gap, a small field in the channel and a usual density. The cell was aged until 47 anneals and pushes with PET-MAD proposed nothing that r²SCAN put 0.01 eV lower. r²SCAN then relaxed its atoms and its period. A real interface has many local structures, and this is only one.", "method": "XPS binding energies by ΔSCF in VASP 6.6.1, with plane waves to 420 eV and PAW potentials, in the screened hybrid HSE06, the meta-GGA r²SCAN and the GGA PBEsol, each self-consistent. A binding energy is the total energy with one core electron taken from one atom, less the ground state's, with the atoms held. The valence electrons relax about the hole. The hole is spherical and has no spin, and the other core electrons are frozen, so there are no multiplets, spin–orbit splittings, satellites or widths. The structures were relaxed beforehand in our DFT code's HSE06. The runs have the one k-point (¼, ¼, ¼). The electron leaves the cell, and the hole's periodic images are removed by this study's own solution of Komsa and Pasquarello's model, with the layers' calculated optical permittivities. That leaves a lone hole at its nearest interface, with the thick layer on each side going on for ever, and with any layer of under 8.5 Å between them as it is. No layer has free carriers. The defect has the lowest form that a search found near its site, from starts that were built by rule or proposed by learned potentials. It's named as it was built, and its bonds show what it became. Only a few of the added and near atoms have a hole. Most near ones were picked for a bond to an added atom or for the largest change of their potential in our DFT code, so they aren't typical. Each charge has the spin that a search for lower electronic states found in our DFT code, and keeps it with the hole. Of the charges that stayed at the defect, those given are up to three that HSE06 has lowest as the Fermi level crosses the gap of 4H-SiC, with the one at its top, and the neutral one of a bare O vacancy. None under −4 was tried, and those over +4 only for some impurities and added protons. The defect's own images are removed by that model too, with static permittivities, and its cell is lined up with the clean stack at the far atoms. The PAW files are C, H, O and Si_GW. VASP's warning from BRMIX comes once, as a charged cell's run starts from neutral atoms' densities, and is harmless there. Where mixing didn't settle, a run went on by direct minimisation, and any error from FEXCP is that first try's.", "known_errors": "Against measurements, this study's HSE06 values (r²SCAN's at metals) were off on average by 0.32 eV (28.4%) in 55 shifts of atoms at interfaces or defects (with the right sign in 50 of the 51 of 0.3 eV or more), 0.33 eV (12.1%) in 16 shifts between layers (with the right sign in 16 of the 16 of 0.3 eV or more) and 0.42 eV (42% of a typical shift of 1 eV) in 38 lines counted from another element's or from a metal's Fermi level. Our marks are 25% with nine right signs in ten for each of the first two groups, and 0.5 eV for the third. By those, the first misses. Without GeO₂'s values, whose miss led us to change Ge's PAW file, the first group was 0.29 eV (26.6%) off, and the first misses. 49 more measured values have no calculated one. A measured peak's assignment to a bonding is itself often inferred, and some were measured on another shell, as Ga's and Ge's 3d. As a test of the frozen core, HSE06's shifts between gas molecules were set against all-electron ΔSCF in PySCF: C 1s was, on average over 6 shifts, 0.09 eV (2%) off, mostly too large. In r²SCAN, a cell of twice the area moved six shifts in three clean stacks by up to 0.04 eV (4% of a shift of 1 eV), and a 4 × 4 mesh of k-points by up to 0.01. A shift between two layers includes this model's interface dipole. Its error can only be judged from the band offsets, which have the functional's own error too. In our DFT code's HSE06 its barrier for holes from 4H-SiC into amorphous SiO₂, at its (0001) face, is 0.64 eV (23%) under the median of 4 laboratories' measurements, which span 1.1 eV. Over this study's defects the size checks average 0.02, 0.03 and 0.07 eV at charges 0, ±1 and ±2 (about 9, 3 and 6% of the initial-state changes), though far-reaching forms have none. At ±3 and ±4, where few have one, the correction for the defect's images averages 0.4 eV (25%). No higher charge has one, so those are the least sure. ", "notes": ["An unpaired electron splits the lines of the atoms that it lies on, and the values are of the mean.", "No value is given where it wasn't run, as r²SCAN's hole had drawn electrons into an empty level. That is so in HSE06 for C132 in charge 0.", "No value is given where the hole pulls an empty level under the filled ones, and draws electrons into it, which sudden photoemission need not do. That is so in r²SCAN and PBEsol for C132 in charge 0."], "conventions": "A shift is positive where the binding energy is higher, and counts from a layer's mean line in the clean stack: C 1s from that of the 4H-SiC. A mean line is that of the layer's regular inner atoms, with their mean initial state and the mean screening of up to three of them. A shift's initial-state part is that of the core's Kohn–Sham level in the ground state, and its final-state part is the rest, which comes from how the hole is screened. Each binding energy is calculated as a difference from the same line in a gas, and put on an absolute scale by the measured C 1s at 290.91 eV in CH₄ (as given in Huang, J. Chem. Theory Comput., 20, 7990, 2024). A shift uses no measured value. The valence edge of 4H-SiC is its bulk's, at the layer's middle in the clean stack, in each functional's own bands, and a crystal's includes spin–orbit coupling. Its distance from this cell's last filled level is our DFT code's, with r²SCAN's for PBEsol. A measurement from the Fermi level is higher by that level's height over the edge. An IAO charge is an atom's charge in our DFT code's intrinsic atomic orbitals, in HSE06, without the hole. Atoms keep their numbers in the clean stack. A depth counts from the plane that divides two layers, which an interface's own atoms can lie on either side of. Interface 1 is the Si face, (0001), of 4H-SiC under SiO₂. Interface 2 is the C face, (000-1), of 4H-SiC under SiO₂. Added atoms follow the last. A change is an atom's binding energy with the defect, less its own in the clean stack. Places in Å count from the defect's centre, with z across the layers.", "mean_lines_of_the_clean_stack": [{"line": "C 1s", "layer": "4H-SiC", "inner_atoms": 60, "of_which_a_hole_counts_in_the_mean": 1, "shift_eV": "the zero", "C 1s binding energy from the valence edge of 4H-SiC, eV": {"HSE06": 281.51, "r²SCAN": 281.81, "PBEsol": 282.26}, "standard_deviation_of_their_initial_state_shifts_in_PBEsol_eV": 0.1, "slope_of_the_layer's_initial_state_shifts_along_z_in_PBEsol_eV_per_nm": -0.16, "part of the line that is screening by the other layers, in the continuum model, eV": 0.04}], "the_same_atoms_in_the_clean_stack": [{"atom": "C130", "place": "3.9 Å into the 4H-SiC from interface 1", "bonds_angstrom": {"Si148": 1.878, "Si143": 1.881, "Si146": 1.89, "Si115": 1.895}, "iao_charge": -1.06, "C 1s shift, eV": {"HSE06": -0.04, "r²SCAN": -0.04, "PBEsol": -0.04}, "parts_of_PBEsol's_shift_eV": {"initial_state": -0.06, "final_state": 0.02}}, {"atom": "C132", "place": "3.8 Å into the 4H-SiC from interface 1", "bonds_angstrom": {"Si146": 1.883, "Si149": 1.884, "Si147": 1.887, "Si117": 1.902}, "iao_charge": -1.06, "C 1s shift, eV": {"HSE06": 0.01, "r²SCAN": 0.01, "PBEsol": 0.01}, "parts_of_PBEsol's_shift_eV": {"initial_state": 0.0, "final_state": 0.01}}, {"atom": "C161", "place": "1.3 Å into the 4H-SiC from interface 1", "bonds_angstrom": {"Si173": 1.867, "Si177": 1.891, "Si174": 1.897, "Si146": 1.94}, "iao_charge": -1.08, "C 1s shift, eV": {"HSE06": 0.27, "r²SCAN": 0.27, "PBEsol": 0.25}, "parts_of_PBEsol's_shift_eV": {"initial_state": 0.13, "final_state": 0.12}}], "with_the_defect": [{"charge": "0", "net_spin_moment_mu_B": 1, "hirshfeld_spins_in_dft's_HSE06": {"C132": 0.57}, "Fermi levels at which our DFT code's HSE06 has it lowest of the charges that stayed at the defect, in eV over the valence edge of 4H-SiC where that layer comes nearest, in a gap of 3.13 eV": [0.0, 1.38], "place": "3.1 Å into the 4H-SiC from interface 1", "new_bonds_angstrom": {"C128–H284": 1.08, "C130–H283": 1.08, "C161–H285": 1.1}, "atoms_with_a_hole": [{"atom": "C130", "which": "bonded to the added H", "place": "3.9 Å into the 4H-SiC from interface 1", "bonds_angstrom": {"H283": 1.084, "Si148": 1.856, "Si143": 1.863, "Si115": 1.87}, "iao_charge": -0.99, "C 1s shift, eV": {"HSE06": -0.03, "r²SCAN": 0.01, "PBEsol": -0.06}, "parts_of_PBEsol's_shift_eV": {"initial_state": -0.32, "final_state": 0.26}, "change_eV": {"HSE06": 0.01, "r²SCAN": 0.05, "PBEsol": -0.02}, "parts_of_PBEsol's_change_eV": {"initial_state": -0.26, "final_state": 0.24}}, {"atom": "C132", "which": "2.3 Å from the defect's centre", "place": "3.9 Å into the 4H-SiC from interface 1", "bonds_angstrom": {"Si149": 1.852, "Si147": 1.853, "Si117": 1.866}, "bond_angles_degrees": [115, 116, 116], "iao_charge": -0.85}, {"atom": "C161", "which": "bonded to the added H", "place": "1.0 Å into the 4H-SiC from interface 1", "bonds_angstrom": {"H285": 1.096, "Si173": 1.859, "Si177": 1.865, "Si174": 1.873}, "iao_charge": -1.02, "C 1s shift, eV": {"HSE06": 0.39, "r²SCAN": 0.42, "PBEsol": 0.31}, "parts_of_PBEsol's_shift_eV": {"initial_state": -0.13, "final_state": 0.44}, "change_eV": {"HSE06": 0.12, "r²SCAN": 0.15, "PBEsol": 0.06}, "parts_of_PBEsol's_change_eV": {"initial_state": -0.25, "final_state": 0.31}}], "near_atoms_angstrom": {"H283": [0.71, -0.44, -0.47], "H284": [-0.85, -0.01, -0.45], "H285": [0.1, 0.32, 1.02], "C128": [-1.81, -0.38, -0.8], "C130": [1.41, -1.18, -0.84], "C161": [0.06, 0.16, 2.11], "C132": [0.49, 2.07, -0.81], "Si173": [-0.31, -1.63, 2.4], "Si140": [-2.11, -2.09, -0.11], "Si143": [0.91, -2.85, -0.17], "Si148": [3.05, -0.64, -0.17], "Si141": [-3.01, 0.88, -0.14], "Si177": [1.83, 0.61, 2.49], "Si174": [-1.34, 1.32, 2.56], "Si113": [-1.71, -0.37, -2.68], "Si149": [2.17, 2.35, -0.1], "Si147": [-0.88, 3.08, -0.06], "Si115": [1.32, -1.12, -2.7], "C101": [0.02, 0.13, -3.28], "Si117": [0.44, 1.87, -2.66], "C164": [2.16, 2.35, 1.79], "C162": [-0.86, 3.06, 1.86], "C131": [-2.55, 2.6, -0.76]}, "PBEsol's initial-state changes of the near atoms' lines, with no hole, eV": {"C128 1s": -0.27, "C130 1s": -0.26, "C161 1s": -0.25, "C132 1s": 0.33, "Si173 2p": -0.04, "Si140 2p": -0.08, "Si143 2p": -0.06, "Si148 2p": -0.08, "Si141 2p": -0.1, "Si177 2p": -0.07, "Si174 2p": -0.04, "Si113 2p": -0.12, "Si149 2p": -0.09, "Si147 2p": -0.09, "Si115 2p": -0.11, "C101 1s": 0.15, "Si117 2p": -0.12, "C164 1s": 0.06, "C162 1s": 0.03, "C131 1s": 0.02}}, {"charge": "−1", "net_spin_moment_mu_B": 0, "Fermi levels at which our DFT code's HSE06 has it lowest of the charges that stayed at the defect, in eV over the valence edge of 4H-SiC where that layer comes nearest, in a gap of 3.13 eV": [1.39, 3.13], "place": "3.4 Å into the 4H-SiC from interface 1", "new_bonds_angstrom": {"C128–H285": 1.09, "C130–H284": 1.08, "C132–H283": 1.09}, "atoms_with_a_hole": [{"atom": "C130", "which": "bonded to the added H", "place": "3.9 Å into the 4H-SiC from interface 1", "bonds_angstrom": {"H284": 1.085, "Si143": 1.854, "Si148": 1.854, "Si115": 1.862}, "iao_charge": -1.0, "C 1s shift, eV": {"HSE06": -0.54, "r²SCAN": -0.49, "PBEsol": -0.52}, "parts_of_PBEsol's_shift_eV": {"initial_state": -0.81, "final_state": 0.29}, "change_eV": {"HSE06": -0.5, "r²SCAN": -0.46, "PBEsol": -0.48}, "parts_of_PBEsol's_change_eV": {"initial_state": -0.75, "final_state": 0.27}}, {"atom": "C132", "which": "bonded to the added H", "place": "3.9 Å into the 4H-SiC from interface 1", "bonds_angstrom": {"H283": 1.087, "Si149": 1.86, "Si147": 1.861, "Si117": 1.873}, "iao_charge": -0.99, "C 1s shift, eV": {"HSE06": -0.49, "r²SCAN": -0.45, "PBEsol": -0.47}, "parts_of_PBEsol's_shift_eV": {"initial_state": -0.74, "final_state": 0.27}, "change_eV": {"HSE06": -0.5, "r²SCAN": -0.46, "PBEsol": -0.48}, "parts_of_PBEsol's_change_eV": {"initial_state": -0.74, "final_state": 0.26}}, {"atom": "C161", "which": "2.3 Å from the defect's centre", "place": "1.0 Å into the 4H-SiC from interface 1", "bonds_angstrom": {"Si173": 1.788, "Si177": 1.793, "Si174": 1.8}, "bond_angles_degrees": [113, 114, 120], "iao_charge": -1.24, "C 1s shift, eV": {"HSE06": -1.9, "r²SCAN": -1.85, "PBEsol": -1.71}, "parts_of_PBEsol's_shift_eV": {"initial_state": -1.78, "final_state": 0.07}, "change_eV": {"HSE06": -2.17, "r²SCAN": -2.12, "PBEsol": -1.96}, "parts_of_PBEsol's_change_eV": {"initial_state": -1.91, "final_state": -0.05}}], "near_atoms_angstrom": {"H283": [0.24, 0.92, -0.02], "H285": [-0.92, -0.25, -0.06], "H284": [0.68, -0.67, -0.08], "C132": [0.45, 1.87, -0.51], "C128": [-1.85, -0.53, -0.54], "C130": [1.38, -1.34, -0.57], "C161": [0.03, 0.01, 2.33], "Si117": [0.42, 1.74, -2.38], "Si113": [-1.72, -0.5, -2.4], "Si115": [1.28, -1.24, -2.42], "C101": [-0.01, 0.0, -3.02], "Si140": [-2.15, -2.23, 0.15], "Si147": [-0.88, 2.97, 0.19], "Si149": [2.14, 2.24, 0.15], "Si148": [3.02, -0.77, 0.1], "Si141": [-3.03, 0.75, 0.12], "Si143": [0.89, -3.0, 0.1], "Si173": [-0.33, -1.71, 2.64], "Si177": [1.73, 0.46, 2.7], "C155": [-2.11, -2.2, 2.04], "C156": [-3.01, 0.74, 1.99], "C158": [0.93, -2.97, 1.97], "C164": [2.13, 2.23, 2.04]}, "PBEsol's initial-state changes of the near atoms' lines, with no hole, eV": {"C132 1s": -0.74, "C128 1s": -0.77, "C130 1s": -0.75, "C161 1s": -1.91, "Si117 2p": -0.38, "Si113 2p": -0.41, "Si115 2p": -0.4, "C101 1s": -0.18, "Si140 2p": -0.51, "Si147 2p": -0.48, "Si149 2p": -0.48, "Si148 2p": -0.45, "Si141 2p": -0.47, "Si143 2p": -0.45, "Si173 2p": -0.88, "Si177 2p": -0.93, "C155 1s": -0.5, "C156 1s": -0.45, "C158 1s": -0.41, "C164 1s": -0.46}}], "agreement_of_the_functionals_on_the_changes": {"margin": 0.1, "all methods": {"on_each_atom's_sign": {"agree": 3, "disagree": 0, "too_close_to_tell": 2}, "on_each_pair's_order": {"agree": 8, "disagree": 0, "too_close_to_tell": 2}}, "r²SCAN against HSE06": {"on_each_atom's_sign": {"agree": 4, "disagree": 0, "too_close_to_tell": 1}, "on_each_pair's_order": {"agree": 8, "disagree": 0, "too_close_to_tell": 2}, "mean_difference": 0.04, "mean_absolute_difference_as_percent_of_the_mean_size": 6.1, "mean_absolute_difference_in_changes_between_atoms_as_percent_of_their_mean_size": 0.8}, "PBEsol against HSE06": {"on_each_atom's_sign": {"agree": 3, "disagree": 0, "too_close_to_tell": 2}, "on_each_pair's_order": {"agree": 8, "disagree": 0, "too_close_to_tell": 2}, "mean_difference": 0.032, "mean_absolute_difference_as_percent_of_the_mean_size": 10.3, "mean_absolute_difference_in_changes_between_atoms_as_percent_of_their_mean_size": 11.6}}, "median minutes for one hole on 32 CPUs, with each functional starting from the last one's orbitals": {"PBEsol": 3.6, "r²SCAN": 4.5, "HSE06": 20.6}, "run_times": ["single points of the ground state in VASP, in PBEsol, then r²SCAN, then HSE06, 3 runs (282 to 284 atoms): 1,246 to 2,922 s each on 32 vCPUs (AMD EPYC, Intel Xeon).", "single points with a core hole in VASP, in PBEsol, then r²SCAN, then HSE06, 9 runs (282 to 284 atoms): 1,084 to 3,874 s each on 32 vCPUs (AMD EPYC, Intel Xeon).", "single points with a core hole in VASP, in PBEsol, then r²SCAN (284 atoms): 774 s on 32 vCPUs (AMD EPYC)."]}